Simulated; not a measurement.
{"material": "amorphous As₁₆S₈₄", "nominal_atomic_percent": {"As": 16.0, "S": 84.0}, "how_its_cells_were_made": "A learned potential (a NEP) cooled 6 melts of about 100 atoms (starting temperature 1200 K) at 0.7 K/ps, under 0.3 GPa, and another, PET-MAD, annealed them. VASP, in r²SCAN+rVV10 without spin, then relaxed each glass's atoms and volume at 0 K. The melts were cooled under a load, which was chosen to bring six trial glasses near their measured densities. So fast a quench leaves more disorder than a real glass has, and the composition may really crystallise or unmix.", "cell": "Number 1 of 6. One cell's values scatter about the glass's.", "atoms_in_the_cell": {"As": 16, "S": 84}, "structure": {"method": "A learned potential's quench, last relaxed in r²SCAN+rVV10 by our DFT code.", "cubic_cell_side_angstrom": 14.056, "positions_angstrom": {"As": [[11.31, 3.1, 9.72], [1.52, 4.72, 9.59], [7.01, 3.22, 2.07], [13.63, 1.31, 12.41], [0.82, 0.08, 1.56], [11.21, 5.09, 2.14], [4.01, 3.53, 0.12], [6.93, 3.01, 9.17], [9.35, 10.36, 12.45], [3.41, 0.6, 10.43], [12.61, 7.86, 0.16], [11.65, 9.13, 3.78], [2.03, 8.58, 4.07], [1.28, 6.49, 6.67], [4.89, 11.87, 3.18], [0.54, 13.61, 8.77]], "S": [[7.09, 6.27, 10.06], [8.2, 4.73, 0.85], [13.97, 2.01, 4.09], [12.73, 6.35, 12.53], [4.34, 2.9, 4.46], [11.17, 3.08, 12.97], [13.38, 4.95, 1.6], [2.16, 9.01, 0.86], [3.36, 9.14, 11.72], [3.08, 1.36, 4.26], [10.29, 12.31, 2.82], [9.91, 12.27, 11.36], [12.24, 13.37, 6.37], [12.43, 9.59, 5.91], [0.34, 13.22, 12.57], [7.7, 7.82, 2.28], [2.89, 10.84, 0.41], [5.1, 13.92, 2.16], [1.82, 12.8, 7.06], [1.1, 6.88, 10.23], [9.97, 3.6, 7.95], [2.46, 3.72, 1.81], [12.07, 11.33, 3.09], [13.75, 4.46, 8.23], [3.12, 7.29, 5.56], [8.5, 9.67, 2.7], [9.88, 3.55, 11.43], [3.63, 4.54, 3.22], [3.17, 11.81, 8.23], [12.62, 4.81, 5.19], [6.92, 4.56, 5.18], [13.99, 6.89, 1.68], [0.54, 5.33, 4.81], [6.65, 11.41, 10.37], [5.65, 6.51, 13.81], [9.51, 9.47, 4.47], [10.63, 12.62, 7.38], [7.38, 6.55, 5.25], [8.56, 2.15, 7.77], [6.53, 1.49, 12.81], [3.95, 5.58, 13.15], [1.82, 10.11, 10.71], [11.7, 11.88, 10.44], [7.31, 11.79, 5.53], [6.3, 7.5, 3.76], [2.6, 2.76, 12.57], [5.54, 13.72, 12.92], [2.31, 9.98, 8.73], [13.07, 0.76, 7.56], [9.92, 12.63, 0.82], [1.39, 1.62, 5.45], [3.38, 8.12, 2.28], [12.15, 7.87, 7.02], [7.74, 11.69, 8.69], [3.01, 10.37, 5.07], [4.3, 10.48, 12.91], [8.25, 1.33, 1.67], [0.73, 6.49, 12.21], [5.64, 12.94, 5.07], [13.38, 0.21, 3.29], [2.68, 11.92, 3.75], [4.13, 13.99, 0.35], [6.94, 10.53, 7.07], [4.01, 2.7, 11.03], [0.23, 1.98, 0.41], [1.67, 1.45, 9.21], [12.24, 5.14, 9.42], [9.45, 8.33, 9.06], [9.1, 6.69, 10.25], [8.24, 3.56, 3.95], [5.03, 0.36, 8.82], [7.41, 9.76, 11.37], [13.66, 12.64, 0.34], [11.42, 1.02, 12.92], [8.32, 11.57, 0.04], [10.68, 6.96, 0.93], [11.34, 11.09, 8.57], [11.37, 6.09, 4.23], [6.8, 5.14, 8.37], [2.74, 5.08, 7.74], [10.11, 7.59, 7.24], [5.22, 2.18, 7.91], [8.37, 1.34, 13.69], [7.2, 5.24, 13.2]]}}, "density": {"method": "The volume that VASP's r²SCAN+rVV10 gave after the learned potential's quench.", "known_error": "It was about 4% under the measured density in 32 chalcogenide glasses and films.", "g_per_cm3": 2.33}, "thermal_conductivity": {"method": "Calculated by the harmonic theory of Allen and Feldman, in r²SCAN+rVV10 without spin, by our plane-wave PAW DFT code. That relaxed the cell's atoms again at its volume, to 0.003 eV/Å, and found its force constants by perturbation theory, at 300 eV and Γ. They were interpolated to 4×4×4 wavevectors, with the long-ranged forces of the Born charges. A mode's diffusivity sums its couplings to the others by the heat flux, and we gave that sum's delta function a Gaussian's standard deviation of 0.63 meV, which is four spacings of the lower half of the modes. The modes have Bose–Einstein statistics, and the structure is frozen at every temperature. Anharmonicity, the long free paths of sound waves, any electrons' heat and a film's interfaces are left out.", "known_error": "It usually reads low, and it failed its check on changes. For about 35 chalcogenide glasses and films at room temperature, it gave a median of about 0.75 of the measured value, and 0.6 to 1.15 for eight in ten. Most bulk selenides read about 0.7, as did Ge₂Sb₂Te₅, the best-measured film, while one laboratory's films and two Te-rich glasses mostly read high. It followed the changes among bulk Ge–Ga–Se glasses, but among like tellurides it did worse than assuming none. Other temperatures are unchecked, and many such glasses soften or crystallise below 600 K.", "at_300_k_w_per_m_k": 0.166, "along_x_y_and_z_at_300_k_w_per_m_k": [0.147, 0.135, 0.215], "by_temperature_w_per_m_k": {"100 K": 0.145, "150 K": 0.156, "200 K": 0.162, "250 K": 0.164, "300 K": 0.166, "400 K": 0.167, "500 K": 0.168, "600 K": 0.169}}, "dielectric_response": {"method": "Perturbation theory in r²SCAN+rVV10 by our DFT code, on one shifted k-point, with the ions' part from the harmonic modes at Γ. One soft mode can dominate that part in a cell.", "known_error": "These weren't checked against measurements, and defect levels in a quenched cell's gap can inflate them. In 99 chalcogenide cells the electronic constant was a median 6% above that of a method in VASP, and the static one 9%.", "electronic_dielectric_constant": 4.85, "static_dielectric_constant": 5.54, "mean_born_charges_e": {"As": 1.53, "S": -0.29}}, "run_times": ["r²SCAN+rVV10 relaxation, perturbation theory with a field and Allen–Feldman sums in our DFT code (100 atoms): 577 s on 16 vCPUs (AMD EPYC)."]}